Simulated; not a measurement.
{"formula": "La2ZnTiO6", "space_group": "P2_1/c", "property": "point defect", "of": {"defect": "La on Zn's site"}, "method": {"name": "r²SCAN supercell at one k-point, searched from several starting structures in PBEsol, corrected for its size, and set against HSE06's band edges", "program": "VASP 6.6.1, with our DFT code for the band edges and the permittivity, and pydefect 0.10.1 for the correction", "known_error": "This sort of defect wasn't checked systematically, but donors' levels deeper than 0.1 eV were 0.4 eV from measured ones on average, and anion vacancies' 0.6 eV; formation energies were 0.5 eV off for Schottky and Frenkel pairs, nearly all in halides, and a like calculation of neutral oxygen vacancies was 0.8 eV off."}, "notes": ["Charges from +1 to −1 were calculated, in a supercell of 80 atoms whose images lie 11.1 Å apart. There, at one mean-value k-point, away from Γ, VASP relaxed nine defect structures with PBEsol, and then, with r²SCAN, the best at each charge that the defect held. A relaxation stops, often at its first step in the second functional, once it is predicted to gain under 4 meV more in the first or 8 meV in the second, and that gain is counted. One that runs out of steps may have up to 50 meV left. The size correction (after Kumagai and Oba) uses a static permittivity of 37 to 40 by axis.", "Only the nearest neighbours are listed, so longer bonds may be left out. In such a compound of Ti, HSE06's gap may be too wide as well as too narrow, and the levels' depths err with it. The edges' error also passes into the formation energies of charged states, and of those with a shallow or localised carrier.", "The remaining notes are on the crystal's structure and ground state.", "In a wide-gap oxide of Ti, V, Nb, Ta, Mo or W, the gap in r²SCAN is typically 0 to 15% below the measured edge of absorption, by our tests."], "caution": "Some of these results are doubtful; see the notes after them.", "values": {"host_band_gap_eV": 4.69, "stable_charges": [1], "further_charges_may_be_stable": true, "transition_levels": [], "formation_energy_with_fermi_level_at_valence_band_top_eV": {"+1": -0.63}, "formation_energy_with_fermi_level_in_mid_gap_eV": 1.72, "growth_for_these_energies": {"favours_the_defect": "most", "chemical_potentials_from_elements_at_0_K_eV": {"La": -4.26, "Zn": 0.0}, "in_equilibrium_with": ["elemental Zn", "solid La₂TiO₅ from the Materials Project", "solid La₂O₃ from the Materials Project"]}, "opposite_growth": {"chemical_potentials_from_elements_at_0_K_eV": {"La": -7.78, "Zn": -2.17}, "in_equilibrium_with": ["O₂ gas at 1000 K and 1 bar", "solid ZnO from the Materials Project", "solid La₂Ti₂O₇ from the Materials Project"], "adds_to_formation_energy_eV": 1.35}}, "structure": {"cell": {"a": 5.568, "b": 5.629, "c": 9.651, "beta": 125.17}, "sites": [["La", "4e", 0.2572, 0.0387, 0.7492], ["Zn", "2a", 0, 0, 0], ["Ti", "2d", 0.5, 0, 0.5], ["O", "4e", 0.1773, 0.0205, 0.2588], ["O", "4e", 0.2628, 0.7023, 0.0421], ["O", "4e", 0.3433, 0.2192, 0.0446]], "relaxed_in": "r²SCAN", "starting_structure": "a measured one from the Crystallography Open Database"}, "ground_state": {"method": "r²SCAN", "program": "our DFT code", "energy_above_hull_meV_per_atom": 0, "magnetic_order": "none"}, "notes_on_the_results": {"notes": ["Aligned by the mean electrostatic potential, HSE06's valence-band top lies 0.79 eV below r²SCAN's, and its conduction-band bottom 0.55 eV above r²SCAN's, whose gap is 3.35 eV with the supercell's settings. Unless it is said below, a deep level stays put while those edges move, so its depth changes by that edge's shift.", "It isn't known whether the defect can turn negative.", "At a charge of +1, it has 6 O at 2.28 to 2.31 Å, where Zn had 6 O at 2.10 Å. At a charge of 0 the defect has the localised electron. 79% of its orbital is on one Ti. The Ti's 6 bonds to O, of 1.93 to 1.98 Å, lengthen by between 0.04 and 0.07 Å.", "The following capture's numbers are only for information, and aren't settled, since the energy of one of its two charges isn't. At a charge of 0 the defect can capture a hole from the valence-band top, which frees 4.02 eV. The atoms then move, by 2.1 amu^½ Å in mass-weighted distance, and give 0.75 eV to phonons, so the emission peaks at 3.27 eV. Of that relaxation, 0.26 eV is the correction for the cell's size, mostly for the ions' polarisation beyond it. The motion and its forces are only those within the cell. By the forces that set off that motion, the phonons' mean energy is 70 meV, and so the Huang–Rhys factor is 11. That makes the band 0.54 eV wide at half its height in the cold, and 0.58 eV at 300 K. The two states' parabolas cross 3.6 eV up, which is the classical barrier to capture without light. Any error in HSE06's gap passes into these energies.", "Where La has a partly filled d or f shell, its levels are less sure, since r²SCAN misplaces such a shell. At a charge of −1 the extra electrons spread widely from each of the search's usual starting structures that settled in PBEsol, whose conduction band lies too low. A DX centre isn't ruled out.", "An electron traps itself beside it by 0.67 eV, and in the perfect crystal by 0.64 eV, so the defect hardly binds it, and the energy and levels at a charge of 0 aren't counted.", "These numbers aren't settled, and are only for information. With the Fermi level at the valence-band top, the formation energy came out at 3.39 eV at a charge of 0. A localised carrier's energy is from an orbital of the distorted cell without it, and moves with its band edge from r²SCAN to HSE06. Counted from the valence-band top, the runs put the level (+1/0) at 4.02 eV.", "O₂ is taken as no richer than at 1000 K and 1 bar, and all else is at 0 K. With the Fermi level less than 0.63 eV above the valence-band top its energy is below zero, so it would form until it had pushed the Fermi level back."]}, "run_times": {"this_property": ["Our DFT code, r²SCAN single point (20 atoms, 36 k-points): 17 s on 4 vCPUs (AMD EPYC).", "Our DFT code, HSE06 single point with band energies (20 atoms, 24 k-points, bands at 5 k-points): 2.1 min on 16 vCPUs (AMD EPYC).", "Our DFT code, r²SCAN single point with band energies (20 atoms, 72 k-points, bands at 4 k-points): 25 s on 4 vCPUs (AMD EPYC).", "Our DFT code, r²SCAN DFPT Γ-point phonons, permittivity and Born charges with their ground state (20 atoms, 36 k-points, further k-points of its own for the field's response): 48 s on 16 vCPUs (AMD EPYC).", "pydefect, finite-size charge corrections, 14 runs: 2 to 5 s each on 4 vCPUs (Intel Xeon), summing to 38 s.", "Its runs, timed or not, include those on the perfect crystal, and any on an element, but not those behind its hull of competing phases."]}}